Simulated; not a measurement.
{"formula": "Cu2HfAl", "space_group": "Fm-3m", "property": "surface energy and work function", "of": {"face": "(1 1 1)", "terminations": ["Hf, with Cu at 0.89 Å beneath it as cut", "Cu, with Al at 0.89 Å beneath it as cut"]}, "method": {"name": "r²SCAN on a slab", "program": "dft", "known_error": "In our r²SCAN tests, work functions were 0.2 eV too low on average and up to 0.7 (37 faces of 16 crystals), and five elements' mean surface energies within 21% of measurement; compounds' are untested."}, "notes": ["The surface stress is rough: in our test on one face of a metal, it went from 0.8 to 1.9 N/m with the mesh and the thickness.", "The cut breaks 24.3 Cu–Hf (2.67 Å), 18.3 Cu–Cu (3.08 Å), 18.3 Hf–Al (3.08 Å) and 12.2 Cu–Al (2.67 Å) bonds per nm², for the two new faces together.", "The slab's two sides differ, so its energy and stress are their means, and any pair of numbers is in the order of the terminations.", "The slab is bare and stoichiometric. A learned potential (PET-OMat) chose its cut and starting positions, from which r²SCAN relaxed it, with its middle held. A reconstruction may have been missed, and no other thickness was tried.", "The values leave out spin–orbit coupling."], "structure": {"cell": {"a": 6.16}, "sites": [["Cu", "8c", 0.25, 0.25, 0.25], ["Hf", "4a", 0, 0, 0], ["Al", "4b", 0.5, 0.5, 0.5]], "relaxed_in": "r²SCAN", "starting_structure": "a calculated one from the Materials Project", "slab": {"atoms": 16, "thickness_A": 14.2, "surface_cell": {"a": 4.36, "b": 4.36, "gamma": 120.0}}}, "values": {"mean_surface_energy_J_per_m2": 2.03, "work_function_eV": [3.27, 3.67], "mean_tensile_surface_stress_averaged_over_directions_N_per_m": 2.9, "outer_atoms_move_out_from_slab_middle_A": [{"Hf": -0.17}, {"Cu": -0.18}]}, "ground_state": {"method": "r²SCAN", "program": "dft", "energy_above_hull_meV_per_atom": 14, "magnetic_order": "none"}, "notes_on_the_results": {"notes": ["Another cut of this face gives 2.03 J/m², as the mean of its two sides."]}, "run_times": {"this_property": ["The learned potential PET-OMat, first guess at the structure, which DFT may not use (4 atoms): 7 s on 4 vCPUs (AMD EPYC).", "The learned potential PET-OMat, screening and relaxations of candidate slabs, 3 runs (at most 112 atoms): from 29 s (1 face) to 89 s (8 faces) on 16 vCPUs (Intel Xeon), summing to 2.7 min.", "r²SCAN relaxation in a fixed cell, 5 runs (cell with vacuum): from 20 s (20 atoms, 81 k-points, 4 steps) to 66 s (32 atoms, 45 k-points, 4 steps) on 16 vCPUs (AMD EPYC), summing to 3.2 min.", "r²SCAN single point, 6 runs: from 22 s (20 atoms, 169 k-points, cell with vacuum) to 93 s (32 atoms, 104 k-points, cell with vacuum) on 16 vCPUs (AMD EPYC), summing to 5.2 min.", "r²SCAN single point, 4 runs: from 34 s (4 atoms, 3,211 k-points) to 65 s (4 atoms, 3,510 k-points) on 4 vCPUs (AMD EPYC), summing to 3.1 min.", "Together these used 3.2 vCPU-hours.", "These runs were for 5 cuts of its faces together."]}}